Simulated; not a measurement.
{"formula": "MgIn15Bi4", "space_group": "P4/mmm", "property": "orbital make-up of the electronic states", "method": {"name": "r²SCAN+rVV10, with Löwdin's projections of the states", "program": "our DFT code", "known_error": "In our tests on 61 crystals, our DFT code and VASP agreed within 0.05 eV on a centre and 1 point on a share nine times in ten, but another choice of orbitals often changes a share by 10 to 60% of itself, and typically moves a centre by 0.1 eV, or by 0.3 for an early metal's d and 0.7 for a metal's p."}, "notes": ["Our DFT code projects the states on free atoms' orbitals, made orthogonal by Löwdin's method, and our own script averages over energy, so counts and shares are approximate.", "A shell's centre is the mean energy of the middle 80% of its filled states, over all its element's atoms, and its marks are the means around their 10% and 90% points. Its count includes its share of the bonds, so a formally empty shell has one too.", "Energies are from the Fermi level, and states are counted down to −17 eV. A shell may have gaps between its marks, so its centre is a mean and needn't be a level. Weight in a distant band can pull a mark far out, and the centre too.", "Densities of states are of both spins, and are converged to about 5%, except beside narrow peaks and in dips. Those at the Fermi level are averaged over about 0.1 eV, so beside a steep edge they take in its tail.", "The rest of the states lies in shells that aren't named, such as most elements' outer s, or in no orbital, as between the atoms. Most metals' empty p shells aren't projected on, so their neighbours' counts and shares take in part of that weight.", "These states are calculated without spin–orbit coupling, which would split Bi 6p and In 5p."], "caution": "The crystal's structure or ground state is in some doubt; see the notes after the results.", "values": {"filled_shells": {"In 5s": {"electrons_per_atom": 1.3, "centre_eV": -4.73, "lower_mark_eV": -8.2, "upper_mark_eV": -1.0}, "In 5p": {"electrons_per_atom": 1.8, "centre_eV": -3.54, "lower_mark_eV": null, "upper_mark_eV": -0.7}, "Bi 6s": {"electrons_per_atom": 1.8, "centre_eV": -10.66, "lower_mark_eV": -11.9, "upper_mark_eV": -4.6}, "Bi 6p": {"electrons_per_atom": 3.1, "centre_eV": -2.73, "lower_mark_eV": -6.3, "upper_mark_eV": -0.5}}, "states_at_the_fermi_level_per_eV_per_atom": 0.42, "mean_states_per_eV_per_atom_in_ranges_from_the_fermi_level": {"−1.5 to 0 eV": 0.47, "−0.3 to 0 eV": 0.42, "0 to 0.3 eV": 0.44, "0 to 1.5 eV": 0.47}, "shares_at_the_fermi_level_percent": {"In 5p": 47, "Bi 6p": 25, "In 5s": 23, "Bi 6s": 2, "the rest": 4}, "states_at_the_fermi_level_per_eV_per_atom_of_its_element": {"In 5s": 0.13, "In 5p": 0.26, "Bi 6s": 0.035, "Bi 6p": 0.52}}, "structure": {"cell": {"a": 4.425, "c": 27.785}, "sites": [["Mg", "1a", 0, 0, 0], ["In", "1c", 0.5, 0.5, 0], ["In", "2e", 0, 0.5, 0.5], ["In", "2h", 0.5, 0.5, 0.1729], ["In", "2h", 0.5, 0.5, 0.3818], ["In", "4i", 0, 0.5, 0.0862], ["In", "4i", 0, 0.5, 0.2941], ["Bi", "2g", 0, 0, 0.2082], ["Bi", "2g", 0, 0, 0.4084]], "relaxed_in": "r²SCAN+rVV10", "starting_structure": "a calculated one from the Alexandria database"}, "ground_state": {"method": "r²SCAN+rVV10", "program": "our DFT code", "energy_above_hull_meV_per_atom": 51, "magnetic_order": "none"}, "notes_on_the_results": {"notes": ["Part of In 5p lies far down, among the s bands, which pull its lower mark down to −9.0 eV, so that isn't given as a value.", "Within 1.5 eV of the Fermi level the density of states, per eV and atom and averaged over about 0.1 eV, is highest (0.52) at +1.10 eV. Within 1.5 eV of the Fermi level it is lowest (0.40) at −0.05 eV.", "The remaining notes are on the crystal's structure and ground state.", "The crystal's relaxation moved far from the starting structure."]}, "run_times": {"this_property": ["Our DFT code, r²SCAN+rVV10 single point with density of states (20 atoms, 192 k-points, 675-point k-mesh for the density of states): 38 s on 16 vCPUs (AMD EPYC)."]}}